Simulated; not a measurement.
{"formula": "Zn3Mn9O16", "space_group": "P-4m2", "property": "magnetic ground state among collinear orders", "method": {"name": "r²SCAN+U (U = 1.7 eV on Mn)", "program": "dft", "known_error": "On oxides and halides with a U in our tests, it told rightly whether a magnet has a net moment or is an antiferromagnet in 158 of 184, missed measured ordered moments by 0.3 μB on average, and gave an order to 10 of 11 that really have none. Its competing phases and elements may have used any of our builds. Put on one zero, their energies agreed within 0.13 meV per atom in nine of ten, but about one magnetic run in fifty ended in another state."}, "notes": ["The moments are spins alone, and a site's is that within a sphere whose radius is about 0.4 of its atom's shortest bond.", "A label such as Mn1 counts that element's sites, in the structure's order.", "In our tests on oxides, the gap in r²SCAN with a U missed measured ones by 0.5 eV on average, and was about as often too wide as too narrow."], "caution": "Some of these results are doubtful; see the notes after them.", "values": {"magnetic_order": "ferrimagnetic", "kind_of_order_is_decided_in_this_method": false, "net_moment_μB_per_formula_unit": 5.0, "magnetisation_T": 0.19, "site_moments_μB": {"Mn1": 4.02, "Mn2": [3.36, -3.29], "Mn3": [3.34, -3.34], "O1": [0.05, -0.05], "O2": [0.05, -0.05], "O3": [0.06, -0.03], "O4": [0.05, -0.05]}, "list_of_orders": [{"order": "the ground state's order (spins opposed in all of the Mn2–Mn2 pairs at 2.86 Å, all of the Mn3–Mn3 pairs at 2.87 Å and all of the Mn2–Mn3 pairs at 5.45 Å)", "energy_meV_per_magnetic_atom": -43}, {"order": "spins opposed in all of the Mn2–Mn2 pairs at 2.86 Å, all of the Mn3–Mn3 pairs at 2.87 Å and half of the Mn2–Mn3 pairs at 5.45 Å", "energy_meV_per_magnetic_atom": -42}, {"order": "spins opposed in all of the Mn2–Mn2 pairs at 2.86 Å, all of the Mn3–Mn3 pairs at 2.87 Å and none of the Mn2–Mn3 pairs at 5.45 Å", "energy_meV_per_magnetic_atom": -40}, {"order": "parallel spins", "energy_meV_per_magnetic_atom": 0}]}, "structure": {"cell": {"a": 5.735, "c": 9.323}, "sites": [["Zn", "1a", 0, 0, 0], ["Zn", "2g", 0, 0.5, 0.2489], ["Mn", "1c", 0.5, 0.5, 0.5], ["Mn", "4j", 0.2489, 0, 0.3721], ["Mn", "4k", 0.2496, 0.5, 0.8763], ["O", "4j", 0.2271, 0, 0.6207], ["O", "4j", 0.2738, 0, 0.1278], ["O", "4k", 0.2222, 0.5, 0.635], ["O", "4k", 0.2742, 0.5, 0.1204]], "relaxed_in": "r²SCAN+U (U = 1.7 eV on Mn)", "starting_structure": "a calculated one from the Materials Project"}, "ground_state": {"method": "r²SCAN+U", "program": "dft", "energy_above_hull_meV_per_atom": 0}, "notes_on_the_results": {"notes": ["By their coarse meshes of k-points, the list's energies can be several meV off.", "The magnetic order is undecided, since most of the net moment is that of Mn spins, alone or in chains or layers, on which the other spins' couplings largely cancel, and no order was obtained that differs only in that these alternate. The values are for the one that ends lowest. Spins are opposed in all of the Mn2–Mn2 pairs at 2.86 Å and in all of the Mn3–Mn3 pairs at 2.87 Å.", "This is the lowest state found from 66 collinear starts. The list's distances and energies, per Mn, are from rougher runs with fewer k-points, on the structure relaxed from parallel spins. With the two compared states relaxed and with the full k-points, this state lies 44 meV per Mn below parallel spins. The list leaves out further states, from −35 up.", "In its magnetic order, a distortion strains the crystal by up to 0.4% and shifts atoms by up to 0.01 Å, which is averaged out in the structure that is given.", "The electrons with a U may settle in several states, and this is the lowest that a search found in this cell."]}}